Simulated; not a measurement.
{"formula": "ErNi10Si2", "space_group": "P4/nmm", "property": "plasma frequency and Fermi velocity", "method": {"name": "r²SCAN", "program": "Our DFT code and BoltzTraP2 26.3.1", "known_error": "In our tests on 28 metals, its plasma frequencies missed the measured ones by 13% in the median and were mostly too high, most of all in the magnets Fe and FeSn, at 1.7 and 2.6 times the measured."}, "notes": ["BoltzTraP2 interpolated the bands from 1179 irreducible k-points. The sums over the Fermi surface are at 300 K, without spin–orbit coupling. The plasma frequency is Drude's, unscreened. All electrons are taken to have one mean free path λ, which isn't calculated. Correlations that make electrons heavier are left out.", "These are the figures of the magnetic order that is given, and can change much with that order.", "The remaining notes are on the crystal's structure and ground state.", "Er is calculated as trivalent, with its 4f electrons held in the core, so their moment and levels are left out. Its PAW file is pslibrary's, regenerated with an added f projector that was set by agreement with VASP."], "caution": "The crystal's structure or ground state is in some doubt; see the notes after the results.", "structure": {"origin_choice": 2, "cell": {"a": 8.067, "c": 4.627}, "sites": [["Er", "2c", 0.25, 0.25, 0.2207], ["Ni", "4d", 0, 0, 0], ["Ni", "8i", 0.25, 0.0266, 0.7295], ["Ni", "8i", 0.25, 0.6028, 0.2391], ["Si", "4e", 0, 0, 0.5]], "relaxed_in": "r²SCAN", "starting_structure": "a measured one from the Crystallography Open Database"}, "values": {"plasma_frequency_eV": 2.94, "rms_fermi_velocity_1e5_m_per_s": 2.22, "resistivity_times_mean_free_path_1e-16_ohm_m2": 14.7, "lowest_plasma_frequency_eV": 2.69, "highest_plasma_frequency_eV": 3.06, "resistivity_times_mean_free_path_along_best_axis_1e-16_ohm_m2": 13.8, "resistivity_times_mean_free_path_along_worst_axis_1e-16_ohm_m2": 16.9, "spin_polarisation_of_current_percent": 27}, "ground_state": {"method": "r²SCAN", "program": "our DFT code", "energy_above_hull_meV_per_atom": 8, "magnetic_order_without_4f_moments": "ferromagnetic", "kind_of_order_is_decided_in_this_method": false}, "notes_on_the_results": {"notes": ["The plasma frequency is 3.06 eV in the ab plane and 2.69 along c, with a root mean square of 2.94.", "The resistivity times λ is 13.8 × 10⁻¹⁶ Ω m² in the ab plane and 16.9 along c, with a harmonic mean of 14.7.", "The mean plasma frequency is 2.34 eV for the majority spin and 1.78 eV for the minority spin, which add in squares. In these sums the two spins have 0.28 and 0.50 states per eV and atom, with root-mean-square velocities of 2.96 and 1.68 × 10⁵ m/s. With one relaxation time, the current's spin polarisation is 27%, in favour of the majority spin.", "The remaining notes are on the crystal's structure and ground state.", "The magnetic order is undecided, since the lowest states are too close to rank with confidence. DFT often gives a metal weak moments, outside its 4f shells, that the real one lacks, so this one's may not be real. In the real crystal, ordered 4f spins can induce such weak moments, and set their order."]}, "run_times": {"this_property": ["Our DFT code, r²SCAN single point with band energies, 20 runs (26 atoms, 300 k-points, spin-polarised): from 42 s (bands at 36 k-points) to 2.2 min (bands at 196 k-points) on 16 vCPUs (AMD EPYC), summing to 32 min.", "BoltzTraP2, band interpolation and Boltzmann transport, 5 runs (26 atoms): from 7 s (33 bands, 36 irreducible k-points) to 24 s (36 bands, 1,179 irreducible k-points) on 4 vCPUs (AMD EPYC), summing to 55 s.", "Together these used 8.7 vCPU-hours."]}}